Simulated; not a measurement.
{"formula": "CdGa4Sb4Se", "space_group": "R3m", "property": "point defect", "of": {"defect": "interstitial H"}, "method": {"name": "HSE06 supercell at one k-point, with the atoms held where r²SCAN+rVV10 left them after a search in PBEsol, and corrected for its size", "program": "VASP 6.6.1, with our DFT code for the band gap and the permittivities, and pydefect 0.10.1 for the correction", "known_error": "Hydrogen's levels were 0.09 eV from measured ones on average in eight semiconductors."}, "notes": ["Only its likeliest places were calculated, so a lower one may have been missed. Only the nearest neighbours are listed, so longer bonds may be left out.", "The remaining notes are on the crystal's structure and ground state.", "The ground state's two gaps alone don't show whether spin–orbit coupling has inverted the bands.", "With spin–orbit coupling a gap in r²SCAN+rVV10 is usually too narrow, unless the bands are inverted, so it needn't be nearer the real one than the gap without."], "caution": "Some of these results are doubtful; see the notes after them.", "values": {"host_band_gap_eV": 0.8, "stable_charges": [1, -1], "transition_levels": [{"charges": "+1/-1", "above_valence_band_eV": 0.47, "below_conduction_band_eV": 0.32}]}, "structure": {"cell": {"a": 4.312, "c": 53.007}, "sites": [["Cd", "3a", 0, 0, 0], ["Ga", "3a", 0, 0, 0.1981], ["Ga", "3a", 0, 0, 0.3986], ["Ga", "3a", 0, 0, 0.5979], ["Ga", "3a", 0, 0, 0.7982], ["Sb", "3a", 0, 0, 0.1481], ["Sb", "3a", 0, 0, 0.5479], ["Sb", "3a", 0, 0, 0.7481], ["Sb", "3a", 0, 0, 0.9478], ["Se", "3a", 0, 0, 0.3526]], "relaxed_in": "r²SCAN+rVV10", "starting_structure": "a calculated one, made by putting other elements into a structure from the Materials Project or the Crystallography Open Database and relaxing it with the learned potential PET-OMat"}, "ground_state": {"method": "r²SCAN+rVV10", "program": "our DFT code", "energy_above_hull_meV_per_atom": 7, "magnetic_order": "none"}, "notes_on_the_results": {"notes": ["Charges from +1 to −1 were calculated, in a supercell of 70 atoms whose images lie 11.4 Å apart. There, at one mean-value k-point, away from Γ, VASP relaxed twelve defect structures with PBEsol, and then, with r²SCAN+rVV10, the best at each charge that the defect held. A relaxation stops, often at its first step in the second functional, once it is predicted to gain under 4 meV more in the first or 8 meV in the second, and that gain is counted. One that runs out of steps may have up to 50 meV left. The size correction (after Kumagai and Oba) uses a static permittivity of 13.3, from our DFT code's perturbation theory with r²SCAN. That functional gives this crystal a direct gap of only 0.47 eV, so the permittivity is a rough one, from a coarse k-mesh that avoids the points of high symmetry.", "VASP then ran HSE06 on three of the defect's structures and on the perfect cell, with the atoms held. Those are the states that were stable in r²SCAN or might become so, and the hybrid hasn't tested any other charge. The valence-band top is the perfect cell's highest level, moved by r²SCAN's step from its k-point to the true top, and the gap of 0.8 eV is HSE06's by our DFT code. These values leave out spin–orbit coupling, which narrows the ground state's gap by 0.21 eV.", "As the Fermi level rises through the gap, the defect's charge goes from +1 to −1. (+1/−1) lies 0.47 eV above the valence-band top and 0.32 eV below the conduction-band bottom. It takes more than one electron at once (negative U), and there the charge 0 lies 0.32 eV higher by a hydrogen-like estimate.", "Counting from the valence-band top, the study from r²SCAN+rVV10's energies, in the same gap, has (+1/−1) at 0.32 eV.", "At a charge of +1, it has 1 Ga at 1.75 Å and 1 Sb at 1.76 Å. At a charge of −1, it has 1 Ga at 1.58 Å, and one Ga atom has moved 1.0 Å towards it.", "The remaining notes are on the crystal's structure and ground state.", "In r²SCAN+rVV10, a gap as narrow as this crystal's is often half the real one, or less."]}, "run_times": {"this_property": ["Our DFT code, r²SCAN single point, 2 runs (10 atoms): 5 s (49 k-points) and 10 s (169 k-points) on 4 vCPUs (AMD EPYC 9R45).", "Our DFT code, r²SCAN single point with band energies, 2 runs (10 atoms, 100 k-points): 11 s (bands at 20 k-points) and 19 s (bands at 55 k-points) on 4 vCPUs.", "Our DFT code, HSE06 single point with band energies (10 atoms, 64 k-points, bands at 3 k-points): 2.7 min on 16 vCPUs (AMD EPYC).", "Our DFT code, r²SCAN single point with band energies (10 atoms, 100 k-points, bands at 4 k-points): 11 s on 4 vCPUs (AMD EPYC).", "Our DFT code, r²SCAN DFPT permittivity and Born charges with their ground state (10 atoms, 25 k-points): 5.5 min on 4 vCPUs (AMD EPYC).", "Our DFT code, r²SCAN DFPT Γ-point phonons with their ground state (10 atoms, 25 k-points): 6.0 min on 16 vCPUs (AMD EPYC).", "pydefect, finite-size charge corrections, 14 runs: 2 to 4 s each on 4 vCPUs, summing to 42 s.", "Its runs, timed or not, include those on the perfect crystal, and the semilocal search for the defect's structures."]}}